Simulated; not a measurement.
{"formula": "Ag2SbBS4", "space_group": "Pmn2_1", "property": "band gap under pressure", "method": {"name": "r²SCAN, from cells of slightly less and more volume with the shape and atoms relaxed, at 0 K", "program": "dft", "known_error": "In our tests of r²SCAN on nine mostly stiff crystals without moments, the gap's dE/d ln V was on average 1.0 eV from the measured one and its dE/dP 7 meV per GPa, though a soft crystal's error per GPa can be many times that."}, "notes": ["The slopes leave out spin–orbit coupling, which can change them.", "The remaining notes are on the crystal's structure and ground state.", "r²SCAN puts Cu's and Ag's filled d levels too high, so such a compound's gap is typically 0.6 to 1.1 eV too narrow, and can close."], "caution": "Some of these results are doubtful; see the notes after them.", "values": {"gap_slope_with_pressure_meV_per_GPa": -34.5, "gap_slope_with_log_volume_eV": 2.0, "least_direct_gap_slope_with_log_volume_eV": 0.75, "hydrostatic_bulk_modulus_GPa": 58.1}, "structure": {"cell": {"a": 8.461, "b": 6.434, "c": 6.02}, "sites": [["Ag", "4b", 0.2524, 0.1869, 0], ["Sb", "2a", 0, 0.2893, 0.4675], ["B", "2a", 0, 0.6552, 0.9903], ["S", "2a", 0, 0.371, 0.8803], ["S", "2a", 0, 0.6499, 0.3214], ["S", "4b", 0.1871, 0.8003, 0.9076]], "relaxed_in": "r²SCAN", "starting_structure": "a calculated one from the Alexandria database"}, "ground_state": {"method": "r²SCAN", "program": "dft", "energy_above_hull_meV_per_atom": 58, "band_gap_eV": 1.35, "band_gap_with_spin_orbit_eV": 1.32, "magnetic_order": "none"}, "notes_on_the_results": {"notes": ["With 2% less and more volume (steps of 0.02 in ln V), and the shape and atoms relaxed, the pressure changes by +1.22 and −1.11 GPa, which is a bulk modulus of 58.1 GPa. Each 1% of volume changes a by 0.20%, b by 0.51% and c by 0.30%.", "The r²SCAN gap changes by −40 meV when squeezed and by +40 meV when stretched, so dE/d ln V is 2.00 eV and dE/dP is −34.5 meV per GPa.", "The least direct gap changes by −15 meV when squeezed and by +16 meV when stretched, so its dE/d ln V is 0.75 eV and its dE/dP is −13.0 meV per GPa.", "A slope of under 1 eV in the volume is within the method's error, so even its sign is unsure."]}, "run_times": {"this_property": ["r²SCAN relaxation in a fixed cell, 6 runs (16 atoms, 120 k-points): from 19 s (4 steps) to 27 s (6 steps) on 16 vCPUs (AMD EPYC), summing to 2.3 min.", "r²SCAN single point with band energies, 3 runs (16 atoms, 36 k-points, bands at 49 k-points): 9 to 11 s each on 16 vCPUs (AMD EPYC), summing to 30 s.", "Together these used 45 vCPU-minutes."]}}